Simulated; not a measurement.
{"formula": "ZrSe2", "space_group": "P-3m1", "property": "the optical frequencies, with the atoms that move in each", "method": {"name": "lattice dynamics at Γ, starting from the crystal as relaxed in vdW-DF3-opt2", "program": "VASP 6.6.1", "run_in": "vdW-DF3-opt2", "as_run": ["VASP calculated the vibrations at Γ from displacements in vdW-DF3-opt2, for the relaxed crystal."], "in_general": "The harmonic frequencies at the zone centre of the primitive cell are calculated in the ground state's own method and magnetic order, for a metal or an insulator. They leave out the longitudinal shift, anharmonicity and the rest of the zone, so they can't show that a crystal is stable. Against 15 or more crystals' measurements, r²SCAN's and HSE06's highest frequency was typically 2 or 3% off, more if soft. Our DFT code gives the force constants, or VASP the forces on displaced atoms, from which our own scripts take them. The scripts impose the crystal's symmetry and the acoustic sum rule, and find the modes."}, "notes": ["VASP calculated the vibrations at Γ from displacements in vdW-DF3-opt2, for the relaxed crystal."], "values": {"lowest_optical_vibration_at_Γ_in_cm⁻¹": 99, "highest_vibration_at_Γ_without_the_longitudinal_shift_in_cm⁻¹": 244}, "structure": {"cell": {"a": 3.757, "c": 6.107}, "sites": [["Zr", "1a", 0, 0, 0], ["Se", "2d", "1/3", "2/3", 0.2612]], "relaxed_in": "vdW-DF3-opt2", "starting_structure": "a calculated one from the Materials Project"}, "notes_on_the_results": {"notes": ["Optical vibrations at Γ in cm⁻¹, each with the element that has the largest share of its kinetic energy: 99 (×2, 63% Zr), 143 (×2, 100% Se), 192 (100% Se), 244 (63% Zr). In a polar crystal these are the transverse frequencies.", "Each element's frequency in cm⁻¹, if one of its atoms moved in every primitive cell, all in step, with the other atoms held, as a root mean square over sites and directions: Zr 129 and Se 133. That leaves out the forces between an atom and its own copies, the nearest 3.8 Å away, so an atom that moved alone could be far faster. The root mean square of all the frequencies at Γ, with the three acoustic ones as zero, is 132 cm⁻¹."]}, "run_times": {"this_calculation": ["VASP, vdW-DF3-opt2 forces in one displaced cell for Γ phonons, 3 runs (3 atoms, 320 k-points): 50 to 56 s each on 16 vCPUs, summing to 2.7 min."]}}